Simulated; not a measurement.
{"formula": "Ba2BiO4", "space_group": "C2", "property": "relaxed structure and formation energy", "method": {"name": "r²SCAN", "program": "dft", "known_error": "On oxides and halides in our tests, it missed measured formation enthalpies by 0.07 eV per atom and volumes by 1% on average."}, "notes": ["The values with spin–orbit coupling rest on a further run, with no atom moved. All the others leave it out. In our tests on four compounds of Pb, formation energies lay 0.12 eV per atom below measured enthalpies on average without the coupling, and 0.03 below with it.", "The hull is built from a list of measured and predicted phases of these elements, in the same method. Most of those were relaxed by a learned potential and then loosely by DFT, which in a few left the potential's cell as it was.", "Without spin–orbit coupling, which lowers free atoms of Tl, Pb, Bi and Po, the cohesive energy is too high.", "A label such as Ba1 counts that element's sites, in the structure's order.", "The formation energy is relative to bcc Ba, rhombohedral Bi and O₂ molecules.", "Its two gaps alone don't show whether spin–orbit coupling has inverted the bands."], "caution": "Some of these results are doubtful; see the notes after them.", "structure": {"cell": {"a": 27.573, "b": 6.209, "c": 6.211, "beta": 103}, "sites": [["Ba", "4c", 0.0516, 0, 0.2902], ["Ba", "4c", 0.0522, 0.5297, 0.8173], ["Ba", "4c", 0.1984, 0.0335, 0.4581], ["Ba", "4c", 0.1993, 0.5081, 0.9323], ["Bi", "4c", 0.125, 0.0197, 0.8742], ["Bi", "4c", 0.1251, 0.5166, 0.3774], ["O", "4c", 0.041, 0.5565, 0.2634], ["O", "4c", 0.0452, 0.9921, 0.8257], ["O", "4c", 0.1135, 0.258, 0.6217], ["O", "4c", 0.1252, 0.2604, 0.1154], ["O", "4c", 0.125, 0.7772, 0.6348], ["O", "4c", 0.1342, 0.779, 0.1231], ["O", "4c", 0.2045, 0.0532, 0.9211], ["O", "4c", 0.2112, 0.467, 0.5213]], "relaxed_in": "r²SCAN", "before_relaxation": {"source": "a guess, made by putting other elements into another crystal's structure, and relaxing or resizing it with learned potentials", "space_group": "P1", "cell": {"a": 6.184, "b": 6.219, "c": 14.147, "alpha": 102.67, "beta": 102.61, "gamma": 90.02}, "sites": [["Ba", "1a", 0, 0, 0], ["Ba", "1a", 0.0776, 0.5917, 0.2029], ["Ba", "1a", 0.2559, 0.7162, 0.4979], ["Ba", "1a", 0.3611, 0.3381, 0.7026], ["Ba", "1a", 0.473, 0.4706, 0.9977], ["Ba", "1a", 0.5967, 0.0604, 0.201], ["Ba", "1a", 0.7363, 0.2462, 0.4967], ["Ba", "1a", 0.8358, 0.8301, 0.7041], ["Bi", "1a", 0.1661, 0.1548, 0.3502], ["Bi", "1a", 0.416, 0.9061, 0.8504], ["Bi", "1a", 0.6687, 0.6565, 0.3503], ["Bi", "1a", 0.9181, 0.404, 0.8506], ["O", "1a", 0.0574, 0.4306, 0.0235], ["O", "1a", 0.0695, 0.0397, 0.1912], ["O", "1a", 0.1711, 0.1387, 0.831], ["O", "1a", 0.172, 0.6688, 0.8483], ["O", "1a", 0.2588, 0.273, 0.5092], ["O", "1a", 0.3613, 0.8068, 0.6913], ["O", "1a", 0.3943, 0.3883, 0.3334], ["O", "1a", 0.4133, 0.9228, 0.3571], ["O", "1a", 0.4683, 0.0087, 0.0092], ["O", "1a", 0.6278, 0.6305, 0.1784], ["O", "1a", 0.6596, 0.1451, 0.8535], ["O", "1a", 0.6601, 0.6718, 0.8644], ["O", "1a", 0.7275, 0.7001, 0.5194], ["O", "1a", 0.7947, 0.3221, 0.6822], ["O", "1a", 0.9196, 0.3876, 0.3433], ["O", "1a", 0.9407, 0.9242, 0.3715]]}}, "values": {"formation_energy_eV_per_atom": -2.232, "energy_above_hull_meV_per_atom": 0, "cohesive_energy_eV_per_atom": 4.76, "band_gap_eV": 0.28, "gap_is_direct": false, "least_direct_gap_eV": 0.87, "density_g_per_cm3": 7.02, "volume_Å3_per_atom": 18.5, "magnetic_order": "none", "formation_energy_with_spin_orbit_eV_per_atom": -2.165, "band_gap_with_spin_orbit_eV": 0.22, "least_direct_gap_with_spin_orbit_eV": 0.83, "dimensions_of_bonding": 3, "is_polar": true, "nearest_neighbours_Å": {"Bi–O": 2.11, "Ba–O": 2.5}, "neighbours": {"Ba1 and Ba3": "9 O at 2.50 to 3.55 Å", "Ba2": "9 O (1 at 2.51 and 8 at 2.85 to 3.39 Å)", "Ba4": "9 O at 2.62 to 3.61 Å and 2 Bi at 3.59 and 3.63 Å", "Bi1": "6 O at 2.11 to 2.16 Å [BiO₆ octahedron]", "Bi2": "6 O (4 at 2.28, 1 at 2.32 and 1 at 2.36 Å) [BiO₆ octahedron, angles 86 to 95°]", "O1, O2, O7 and O8": "1 Bi at 2.16 to 2.36 Å and 5 Ba (3 at 2.50 to 2.88 and 2 at 3.34 to 3.61 Å)", "O3, O4, O5 and O6": "2 Bi at 2.11 to 2.32 Å (164 to 180° apart) and 4 Ba at 2.85 to 3.11 Å"}, "shortest_distances_of_other_pairs_Å": {"Ba–Ba": 3.95}, "lowest_mixture_of_other_formulas": [{"formula": "Ba3Bi2O7", "space_group": "P2_1/m", "share_of_atoms": 0.857, "formation_energy_eV_per_atom": -2.144, "structure_is_by_analogy": true}, {"formula": "BaO", "space_group": "Fm-3m", "share_of_atoms": 0.143, "formation_energy_eV_per_atom": -2.759, "structure_is_from": "the Materials Project"}], "energy_above_that_mixture_meV_per_atom": -1}, "notes_on_the_results": {"notes": ["DFT reaches this structure both by itself and after a learned potential has taken the relaxation's first steps. No distortion of lower symmetry was looked for, except any that an order of spins or orbitals brings, so the crystal may be unstable against one.", "With a gap as narrow as this crystal's, r²SCAN can put the wrong valley lowest, as it does in Ge.", "The crystal's relaxation began in space group P1 with 28 atoms in the primitive cell, and ended within 0.03 Å of the higher symmetry of space group C2.", "Another structure of this formula, one built by analogy with a form of Sr₂IrO₄, in space group P1, is level with the crystal, and has nearly the same volume.", "No moments survive from a start with parallel spins.", "The band gap is indirect, from the zone-boundary point k = (0.5, 0.5, −0.5) to the zone-boundary point k = (0.5, 0.5, 0). The least direct gap lies at the zone-boundary point k = (1, 0, −0.5). Here k is in the reciprocal axes of the conventional cell.", "In r²SCAN, a gap as narrow as this crystal's is often half the real one, or less."]}, "run_times": {"relaxation_and_ground_state": ["The learned potential PET-MAD, first guess at the structure, which DFT may not use (28 atoms): 13 s on 4 vCPUs (AMD EPYC).", "r²SCAN single point, 3 runs (28 atoms): from 13 s (32 k-points) to 4.4 min (24 k-points, spin-polarised) on 16 vCPUs, summing to 6.7 min.", "r²SCAN relaxation, 4 runs (28 atoms): from 65 s (24 k-points, 6 steps) to 5.4 min (50 k-points, 15 steps) on 16 vCPUs (AMD EPYC), summing to 15 min.", "r²SCAN single point with band energies, 3 runs (28 atoms, 50 k-points): from 29 s (bands at 30 k-points) to 2.1 min (bands at 186 k-points) on 16 vCPUs (AMD EPYC), summing to 3.4 min.", "r²SCAN+SOC single point with band energies, 2 runs (28 atoms, 32 k-points): 5.7 min (bands at 12 k-points) and 55 min (with a search for the band edges) on 16 vCPUs.", "Together these used 23 vCPU-hours."]}}